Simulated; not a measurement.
{"material": "NiAs on BeTe(110)", "family": "semiconductors under one contact", "design": {"semiconductor": "BeTe", "face": "(110)", "contact": "NiAs"}, "name": "NiAs on BeTe(110)", "semiconductor": "BeTe", "semiconductor_face": "(110)", "contact": "NiAs", "contact_structure": "NiAs type", "contact_space_group": "P6_3/mmc", "spin": "none, so any magnetic order is left out", "terminating_element": null, "segregated_element": null, "method": "Periodic cells of alternating semiconductor and contact, each with two interfaces and its own orientation of the contact, which takes the strain. The learned potential PET-MAD chose each cell's endings and arrangement. Our DFT code then relaxed all but the semiconductor's middle in r²SCAN (PAW, 480 eV). A barrier joins r²SCAN's Fermi level to the bulk's HSE06 band edges through the electrostatic potential in that middle, with spin–orbit coupling in the valence edge. It and the interface energy are means of the cell's two interfaces. The interface energy is against the bulk semiconductor and the strained contact, whose strain energy is the learned potential's, at the chemical potentials given, which are in the middle of any range that is left free, and against the pure element for any added atoms. That with no reservoir has each cell at the potentials that favour it least, of those that the two crystals allow. A relaxation has settled once its forces are under 0.12 eV/Å and the next step promises under 0.03 eV, or once they are under 0.35 eV/Å and two steps have gained under 0.03 eV.", "check_against_measurements": {"summary": "The calculated electron barriers were compared with 84 published values, for cleanly laid metals and a few silicides on 16 semiconductors, and their difference between two semiconductors under one contact was 0.42 eV off (root mean square), or 0.38 eV without two partly finished cases. Diamond, SiC, GaN and ZnO were then set aside, as their barriers had been 0.6 to 1.2 eV off in separate checks of changing the contact, and on the other eleven it was 0.30 eV off, against 0.58 eV for predicting none, with barriers that were 0.16 eV too low on average, and nearly 0.4 eV on ZnS, ZnTe and CdTe. The difference between two contacts on one III–V crystal was worse than predicting none, and so was that between two nitrides or other such compounds on Si or Ge. On Ge, counting a later comparison, six of the seven contacts that were calculated under 0.35 eV measure 0.49 to 0.60. The ordered alloys, InAs, GaSb, AlSb, AlP, BP, BAs, BeTe, CdSe, the polar faces of CdS, compound contacts on any of these but Si and Ge, hole barriers, interface energies and the effect of changing the face are unchecked.", "properties": {"electron barrier": {"bar": "missed, with an error in a change of 0.42 eV, against a bar of 0.40 and 1.50 for predicting no change, once two partly finished cases are counted", "least_change_taken_as_resolved": "0.45 eV"}}, "failed": {"a barrier's change between two contacts on one III–V crystal": "an error in a change of 0.22 eV, against a bar of 0.40 and 0.17 for predicting no change", "a barrier's change between two nitrides or other such compounds on Si or Ge": "an error in a change of 0.36 eV, against a bar of 0.40 and 0.26 for predicting no change"}}, "notes": ["arsenic's chemical potential is against its layers as r²SCAN relaxed them, which lie much further apart than in grey arsenic", "every interface is clean and at 0 K; the search lets the outer 3 to 4 Å of each crystal mix, which for a reactive metal can take up most or all of the contact, as that may be only 11 Å thick", "the search is short and can miss the lowest arrangement, and the barriers have no image lowering or band bending", "the k-mesh is shifted to leave out the zone's centre, so states at a band's very edge aren't sampled; a negative barrier means that the Fermi level lies in the band, and its size is rough", "VASP supplied the band edges' small steps from the k-mesh to the true extrema, and the spin–orbit shift"], "electron_barrier_eV": 1.58, "hole_barrier_eV": 0.82, "hse06_band_gap_eV": 2.41, "interface_energy_J_per_m2": 1.09, "interface_energy_with_no_reservoir_J_per_m2": 1.26, "values_are": "means over the cells", "cells_without_a_result": 0, "barrier_standard_error_eV": 0.1, "barrier_standard_error_is": "from the 0.14 eV by which such a contact's cells usually scatter", "chemical_potentials_against_the_elements_eV": {"Be": -0.47, "Te": -0.47, "Ni": -0.29, "As": -0.29}, "cells": [{"contact_face": "(10-10)", "contact_strains_percent": [-2.3, -3.8], "area_angstrom2": 68.0, "formula": "As28Be42Ni32Te42", "electron_barrier_eV": 1.65, "hole_barrier_eV": 0.76, "interface_energy_J_per_m2": 1.14, "k_mesh": [4, 4, 1], "largest_force_eV_per_angstrom": 0.049, "relaxation_settled": true, "thickest_mixed_layer_angstrom": 0.0, "contact_atoms": 60, "contact_atoms_over_3.6_angstrom_from_the_semiconductors": 38, "structure_from_the_learned_potential": {"lattice_angstrom": [[4.002, 5.66, 0.0], [-8.005, 5.66, 0.0], [-1.023, -2.823, 40.212]], "species": ["As", "As", "As", "As", "As", "As", "As", "As", "Ni", "Ni", "Ni", "Ni", "Ni", "Ni", "Ni", "Ni", "As", "As", "Be", "Te", "Te", "Te", "Be", "Be", "Te", "Be", "Te", "Be", "Be", "Te", "Be", "Be", "Be", "Te", "Te", "Te", "Te", "Te", "Te", "Be", "Be", "Be", "Te", "Te", "Te", "Be", "Be", "Be", "Te", "Te", "Te", "Be", "Be", "Be", "Te", "Te", "Te", "Be", "Be", "Be", "Te", "Te", "Te", "Be", "Be", "Be", "Te", "Te", "Te", "Be", "Be", "Be", "Te", "Te", "Te", "Be", "Be", "Be", "Te", "Te", "Te", "Be", "Be", "Be", "Be", "Be", "Te", "Be", "Te", "Te", "Te", "Te", "Be", "Be", "Be", "Te", "Be", "Be", "Te", "Te", "Te", "Be", "As", "As", "Ni", "Ni", "Ni", "Ni", "Ni", "Ni", "Ni", "Ni", "As", "As", "As", "As", "As", "As", "As", "As", "Ni", "Ni", "Ni", "Ni", "Ni", "Ni", "Ni", "Ni", "As", "As", "As", "As", "As", "As", "As", "As", "Ni", "Ni", "Ni", "Ni", "Ni", "Ni", "Ni", "Ni"], "cartesian_positions_angstrom": [[-0.019, 3.049, -16.438], [-2.043, 8.743, -16.454], [-4.006, 5.816, -16.422], [1.978, 5.844, -16.394], [-2.9, 2.907, -15.364], [-1.217, 5.985, -15.365], [-5.347, 8.92, -15.351], [-6.721, 5.717, -15.329], [-3.185, 9.213, -14.531], [-0.93, 3.884, -14.477], [0.843, 6.335, -14.42], [-4.89, 6.885, -14.487], [-0.954, 8.167, -14.43], [0.823, 2.135, -14.406], [3.167, 5.372, -14.408], [-3.219, 5.007, -14.373], [-2.84, 7.127, -13.479], [-1.292, 1.733, -13.45], [-6.081, 8.408, -12.267], [0.132, 4.473, -12.102], [-3.977, 4.104, -12.057], [-4.104, 9.905, -12.031], [-2.061, 8.483, -11.927], [-1.836, 2.977, -11.728], [-6.019, 7.06, -10.145], [-4.034, 5.638, -10.062], [-2.025, 7.055, -9.953], [-3.998, 11.335, -9.998], [0.029, 5.755, -9.98], [2.049, 7.111, -9.876], [-6.001, 8.46, -8.064], [-2.004, 8.488, -7.978], [-1.993, 2.878, -7.938], [0.022, 4.256, -8.025], [-4.016, 4.255, -8.02], [-4.001, 9.889, -8.02], [-2.001, 7.075, -6.004], [-6.004, 7.075, -6.004], [-2.001, 1.415, -6.004], [-4.002, 5.66, -6.004], [-8.005, 5.66, -6.004], [0.0, 5.66, -6.004], [-4.002, 4.245, -4.002], [-4.002, 9.905, -4.002], [0.0, 4.245, -4.002], [-2.001, 8.49, -4.002], [-6.004, 8.49, -4.002], [-2.001, 2.83, -4.002], [-2.001, 7.075, -2.001], [-6.004, 7.075, -2.001], [-2.001, 1.415, -2.001], [-4.002, 5.66, -2.001], [-8.005, 5.66, -2.001], [0.0, 5.66, -2.001], [-4.002, 4.245, 0.0], [-4.002, 9.905, 0.0], [0.0, 4.245, 0.0], [-2.001, 8.49, 0.0], [-6.004, 8.49, 0.0], [-2.001, 2.83, 0.0], [-2.001, 7.075, 2.001], [-6.004, 7.075, 2.001], [-2.001, 1.415, 2.001], [-4.002, 5.66, 2.001], [-8.005, 5.66, 2.001], [0.0, 5.66, 2.001], [-4.002, 4.245, 4.002], [-4.002, 9.905, 4.002], [0.0, 4.245, 4.002], [-2.001, 8.49, 4.002], [-6.004, 8.49, 4.002], [-2.001, 2.83, 4.002], [-2.001, 7.075, 6.004], [-6.004, 7.075, 6.004], [-2.001, 1.415, 6.004], [-4.002, 5.66, 6.004], [-8.005, 5.66, 6.004], [0.0, 5.66, 6.004], [-4.0, 9.904, 7.971], [0.0, 4.229, 7.987], [-4.01, 4.25, 8.044], [-5.994, 8.485, 8.003], [-2.017, 2.831, 8.007], [-2.004, 8.481, 8.011], [-4.0, 11.356, 9.921], [-0.01, 5.64, 9.967], [1.98, 7.073, 10.016], [-4.006, 5.633, 10.09], [-2.003, 7.052, 10.024], [-5.989, 7.084, 10.028], [-3.964, 9.93, 11.863], [-0.035, 4.217, 11.952], [-5.986, 8.576, 11.982], [-2.004, 8.502, 11.994], [-2.046, 2.798, 12.054], [-4.024, 4.226, 12.159], [-7.852, 5.794, 13.715], [-0.075, 5.664, 13.915], [-2.118, 7.086, 14.03], [2.018, 6.93, 14.059], [-5.885, 7.279, 14.094], [-4.078, 5.566, 14.294], [-3.312, 10.228, 15.453], [-0.863, 4.31, 15.465], [-1.239, 2.198, 16.37], [-2.855, 8.204, 16.392], [-5.208, 4.99, 16.427], [1.039, 5.355, 16.375], [-5.164, 9.196, 16.467], [-2.922, 4.078, 16.44], [-6.962, 6.732, 16.454], [-1.199, 6.388, 16.544], [-0.742, 8.563, 17.317], [-3.364, 6.102, 17.352], [0.766, 3.171, 17.353], [3.076, 5.762, 17.369], [-4.0, 8.657, 18.411], [-2.073, 3.029, 18.396], [-0.01, 5.887, 18.43], [-6.091, 5.926, 18.442], [-6.039, 8.034, 19.521], [-2.09, 5.196, 19.332], [-4.066, 10.789, 19.518], [-0.023, 7.998, 19.579], [-0.067, 3.767, 19.508], [-4.089, 6.583, 19.613], [1.961, 6.589, 19.547], [-1.983, 9.431, 19.35], [1.96, 4.45, 20.66], [-2.039, 7.294, 20.545], [-0.052, 1.642, 20.58], [-4.055, 4.471, 20.627], [-1.06, 4.462, 21.554], [-5.06, 7.303, 21.656], [0.963, 7.286, 21.634], [-3.046, 10.12, 21.573], [-7.081, 6.597, 22.612], [-3.05, 3.787, 22.682], [-5.006, 9.393, 22.881], [-1.058, 6.564, 22.645], [-1.055, 2.351, 22.725], [-5.11, 5.162, 22.84], [0.953, 5.145, 22.708], [-3.012, 8.016, 22.6]]}, "structure_relaxed_in_r2scan": {"lattice_angstrom": [[4.002, 5.66, 0.0], [-8.005, 5.66, 0.0], [-1.036, -2.839, 40.24]], "species": ["As", "As", "As", "As", "As", "As", "As", "As", "Ni", "Ni", "Ni", "Ni", "Ni", "Ni", "Ni", "Ni", "As", "As", "Be", "Te", "Te", "Te", "Be", "Be", "Te", "Be", "Te", "Be", "Be", "Te", "Be", "Be", "Be", "Te", "Te", "Te", "Te", "Te", "Te", "Be", "Be", "Be", "Te", "Te", "Te", "Be", "Be", "Be", "Te", "Te", "Te", "Be", "Be", "Be", "Te", "Te", "Te", "Be", "Be", "Be", "Te", "Te", "Te", "Be", "Be", "Be", "Te", "Te", "Te", "Be", "Be", "Be", "Te", "Te", "Te", "Be", "Be", "Be", "Te", "Te", "Te", "Be", "Be", "Be", "Be", "Be", "Te", "Be", "Te", "Te", "Te", "Te", "Be", "Be", "Be", "Te", "Be", "Be", "Te", "Te", "Te", "Be", "As", "As", "Ni", "Ni", "Ni", "Ni", "Ni", "Ni", "Ni", "Ni", "As", "As", "As", "As", "As", "As", "As", "As", "Ni", "Ni", "Ni", "Ni", "Ni", "Ni", "Ni", "Ni", "As", "As", "As", "As", "As", "As", "As", "As", "Ni", "Ni", "Ni", "Ni", "Ni", "Ni", "Ni", "Ni"], "cartesian_positions_angstrom": [[0.001, 3.065, -16.435], [-2.041, 8.748, -16.475], [-4.007, 5.831, -16.447], [2.002, 5.852, -16.41], [-2.878, 2.912, -15.347], [-1.224, 5.988, -15.371], [-5.347, 8.929, -15.38], [-6.73, 5.717, -15.381], [-3.19, 9.212, -14.548], [-0.901, 3.915, -14.451], [0.848, 6.32, -14.419], [-4.885, 6.881, -14.532], [-0.951, 8.167, -14.454], [0.829, 2.13, -14.403], [3.165, 5.366, -14.399], [-3.226, 4.988, -14.346], [-2.849, 7.138, -13.501], [-1.271, 1.73, -13.458], [-6.119, 8.416, -12.244], [0.095, 4.449, -12.043], [-3.964, 4.104, -12.029], [-4.125, 9.895, -12.047], [-2.058, 8.489, -11.933], [-1.854, 2.949, -11.722], [-6.025, 7.053, -10.131], [-4.028, 5.644, -10.053], [-2.022, 7.071, -9.945], [-4.003, 11.323, -9.996], [0.023, 5.756, -9.961], [2.044, 7.097, -9.863], [-6.006, 8.458, -8.062], [-2.007, 8.494, -7.976], [-1.993, 2.875, -7.938], [0.019, 4.255, -8.01], [-4.016, 4.256, -8.016], [-4.006, 9.889, -8.016], [-2.001, 7.075, -6.004], [-6.004, 7.075, -6.004], [-2.001, 1.415, -6.004], [-4.002, 5.66, -6.004], [-8.005, 5.66, -6.004], [0.0, 5.66, -6.004], [-4.002, 4.245, -4.002], [-4.002, 9.905, -4.002], [0.0, 4.245, -4.002], [-2.001, 8.49, -4.002], [-6.004, 8.49, -4.002], [-2.001, 2.83, -4.002], [-2.001, 7.075, -2.001], [-6.004, 7.075, -2.001], [-2.001, 1.415, -2.001], [-4.002, 5.66, -2.001], [-8.005, 5.66, -2.001], [0.0, 5.66, -2.001], [-4.002, 4.245, 0.0], [-4.002, 9.905, 0.0], [0.0, 4.245, 0.0], [-2.001, 8.49, 0.0], [-6.004, 8.49, 0.0], [-2.001, 2.83, 0.0], [-2.001, 7.075, 2.001], [-6.004, 7.075, 2.001], [-2.001, 1.415, 2.001], [-4.002, 5.66, 2.001], [-8.005, 5.66, 2.001], [0.0, 5.66, 2.001], [-4.002, 4.245, 4.002], [-4.002, 9.905, 4.002], [0.0, 4.245, 4.002], [-2.001, 8.49, 4.002], [-6.004, 8.49, 4.002], [-2.001, 2.83, 4.002], [-2.001, 7.075, 6.004], [-6.004, 7.075, 6.004], [-2.001, 1.415, 6.004], [-4.002, 5.66, 6.004], [-8.005, 5.66, 6.004], [0.0, 5.66, 6.004], [-3.999, 9.904, 7.967], [-0.001, 4.232, 7.984], [-4.01, 4.248, 8.035], [-5.995, 8.487, 8.0], [-2.016, 2.83, 8.008], [-2.003, 8.481, 8.013], [-3.999, 11.353, 9.917], [-0.008, 5.649, 9.961], [1.984, 7.075, 10.009], [-4.009, 5.633, 10.081], [-2.005, 7.053, 10.018], [-5.993, 7.081, 10.006], [-3.973, 9.912, 11.842], [-0.029, 4.235, 11.939], [-5.991, 8.569, 11.962], [-2.005, 8.497, 11.991], [-2.035, 2.806, 12.042], [-4.021, 4.222, 12.138], [-7.869, 5.749, 13.702], [-0.068, 5.673, 13.917], [-2.132, 7.089, 14.039], [2.038, 6.926, 14.025], [-5.926, 7.224, 14.02], [-4.09, 5.562, 14.275], [-3.301, 10.239, 15.471], [-0.875, 4.326, 15.468], [-1.255, 2.189, 16.334], [-2.845, 8.209, 16.37], [-5.205, 4.997, 16.44], [1.043, 5.381, 16.365], [-5.151, 9.227, 16.505], [-2.928, 4.091, 16.435], [-6.935, 6.773, 16.428], [-1.194, 6.401, 16.556], [-0.732, 8.569, 17.352], [-3.348, 6.113, 17.376], [0.754, 3.193, 17.336], [3.088, 5.791, 17.362], [-3.975, 8.649, 18.42], [-2.088, 3.039, 18.406], [-0.014, 5.883, 18.443], [-6.085, 5.942, 18.438], [-6.041, 8.04, 19.543], [-2.1, 5.201, 19.379], [-4.06, 10.799, 19.51], [-0.012, 7.999, 19.63], [-0.054, 3.769, 19.504], [-4.081, 6.606, 19.654], [1.967, 6.569, 19.558], [-1.973, 9.434, 19.366], [1.967, 4.452, 20.672], [-2.015, 7.289, 20.548], [-0.059, 1.656, 20.578], [-4.057, 4.484, 20.637], [-1.067, 4.465, 21.569], [-5.079, 7.305, 21.675], [0.965, 7.265, 21.659], [-3.04, 10.106, 21.57], [-7.094, 6.591, 22.59], [-3.06, 3.769, 22.695], [-4.992, 9.393, 22.858], [-1.048, 6.553, 22.682], [-1.058, 2.365, 22.728], [-5.119, 5.17, 22.823], [0.941, 5.131, 22.744], [-3.019, 7.984, 22.566]]}}, {"contact_face": "(0001)", "contact_strains_percent": [6.9, -5.7], "area_angstrom2": 90.6, "formula": "As48Be56Ni40Te56", "electron_barrier_eV": 1.52, "hole_barrier_eV": 0.89, "interface_energy_J_per_m2": 1.03, "k_mesh": [4, 2, 1], "largest_force_eV_per_angstrom": 0.056, "relaxation_settled": true, "thickest_mixed_layer_angstrom": 0.0, "contact_atoms": 88, "contact_atoms_over_3.6_angstrom_from_the_semiconductors": 70, "structure_from_the_learned_potential": {"lattice_angstrom": [[4.002, 5.66, 0.0], [-12.007, 5.66, 0.0], [-5.364, 2.375, 42.992]], "species": ["As", "As", "As", "As", "As", "As", "As", "As", "Ni", "Ni", "Ni", "Ni", "Ni", "Ni", "Ni", "Ni", "As", "As", "As", "As", "As", "As", "As", "As", "Be", "Be", "Be", "Be", "Te", "Te", "Te", "Te", "Te", "Be", "Te", "Te", "Be", "Be", "Te", "Be", "Te", "Te", "Te", "Be", "Te", "Be", "Be", "Be", "Be", "Be", "Be", "Be", "Te", "Te", "Te", "Te", "Te", "Te", "Te", "Te", "Be", "Be", "Be", "Be", "Te", "Te", "Te", "Te", "Be", "Be", "Be", "Be", "Te", "Te", "Te", "Te", "Be", "Be", "Be", "Be", "Te", "Te", "Te", "Te", "Be", "Be", "Be", "Be", "Te", "Te", "Te", "Te", "Be", "Be", "Be", "Be", "Te", "Te", "Te", "Te", "Be", "Be", "Be", "Be", "Te", "Te", "Te", "Te", "Be", "Be", "Be", "Be", "Te", "Te", "Te", "Te", "Be", "Be", "Be", "Be", "Be", "Be", "Be", "Be", "Te", "Te", "Te", "Te", "Te", "Te", "Te", "Te", "Be", "Be", "Be", "Be", "As", "As", "As", "As", "As", "As", "As", "As", "Ni", "Ni", "Ni", "Ni", "Ni", "Ni", "Ni", "Ni", "As", "As", "As", "As", "As", "As", "As", "As", "Ni", "Ni", "Ni", "Ni", "Ni", "Ni", "Ni", "Ni", "As", "As", "As", "As", "As", "As", "As", "As", "Ni", "Ni", "Ni", "Ni", "Ni", "Ni", "Ni", "Ni", "As", "As", "As", "As", "As", "As", "As", "As", "Ni", "Ni", "Ni", "Ni", "Ni", "Ni", "Ni", "Ni"], "cartesian_positions_angstrom": [[-2.987, 2.41, -18.943], [-2.456, 8.935, -18.968], [-0.962, 5.17, -18.92], [2.475, 4.466, -18.783], [-5.96, 9.515, -18.758], [-4.393, 6.043, -18.706], [0.433, 1.633, -18.696], [-7.983, 6.666, -18.681], [-9.939, 5.908, -17.49], [-6.306, 5.283, -17.489], [2.448, 6.555, -17.472], [0.393, 3.76, -17.518], [-7.897, 8.826, -17.462], [-2.768, 4.718, -17.47], [-4.115, 8.303, -17.458], [-3.817, 2.255, -16.779], [-2.106, 7.037, -16.671], [-6.115, 7.497, -16.559], [-9.884, 8.058, -16.503], [-1.572, 2.926, -16.257], [-7.885, 10.888, -16.292], [0.673, 5.647, -16.24], [-8.225, 4.698, -16.237], [-4.604, 4.348, -16.058], [-8.073, 5.542, -14.105], [-7.957, 11.434, -14.071], [-4.147, 5.4, -14.072], [0.153, 5.81, -14.022], [-2.107, 6.808, -13.967], [-6.054, 6.924, -13.9], [-9.942, 7.12, -13.887], [-1.877, 1.564, -13.734], [-7.963, 9.953, -12.074], [-2.055, 8.408, -12.031], [-8.028, 4.181, -12.066], [0.088, 4.33, -12.027], [-6.027, 8.481, -11.999], [-9.95, 8.567, -11.948], [-4.061, 4.15, -11.989], [-1.933, 2.966, -11.837], [-6.022, 7.055, -10.014], [-2.031, 7.027, -10.019], [-9.978, 7.088, -10.003], [-8.01, 5.622, -10.034], [-1.962, 1.452, -9.941], [-7.978, 11.337, -10.019], [0.035, 5.702, -9.998], [-4.043, 5.615, -10.008], [-2.014, 8.472, -8.011], [-6.01, 8.483, -8.002], [-9.994, 8.5, -7.991], [-1.988, 2.858, -7.959], [-8.009, 4.232, -8.019], [-7.993, 9.912, -8.021], [0.016, 4.262, -8.011], [-4.016, 4.229, -7.998], [-6.004, 7.075, -6.004], [-2.001, 7.075, -6.004], [-10.006, 7.075, -6.004], [-2.001, 1.415, -6.004], [-8.005, 5.66, -6.004], [-4.002, 5.66, -6.004], [0.0, 0.0, -6.004], [0.0, 5.66, -6.004], [-8.005, 4.245, -4.002], [-4.002, 4.245, -4.002], [-8.005, 9.905, -4.002], [0.0, 4.245, -4.002], [-6.004, 8.49, -4.002], [-6.004, 2.83, -4.002], [2.001, 2.83, -4.002], [-2.001, 2.83, -4.002], [-6.004, 7.075, -2.001], [-2.001, 7.075, -2.001], [-10.006, 7.075, -2.001], [-2.001, 1.415, -2.001], [-8.005, 5.66, -2.001], [-4.002, 5.66, -2.001], [0.0, 0.0, -2.001], [0.0, 5.66, -2.001], [-8.005, 4.245, 0.0], [-4.002, 4.245, 0.0], [-8.005, 9.905, 0.0], [0.0, 4.245, 0.0], [-6.004, 8.49, 0.0], [-6.004, 2.83, 0.0], [2.001, 2.83, 0.0], [-2.001, 2.83, 0.0], [-6.004, 7.075, 2.001], [-2.001, 7.075, 2.001], [-10.006, 7.075, 2.001], [-2.001, 1.415, 2.001], [-8.005, 5.66, 2.001], [-4.002, 5.66, 2.001], [0.0, 0.0, 2.001], [0.0, 5.66, 2.001], [-8.005, 4.245, 4.002], [-4.002, 4.245, 4.002], [-8.005, 9.905, 4.002], [0.0, 4.245, 4.002], [-6.004, 8.49, 4.002], [-6.004, 2.83, 4.002], [2.001, 2.83, 4.002], [-2.001, 2.83, 4.002], [-6.004, 7.075, 6.004], [-2.001, 7.075, 6.004], [-10.006, 7.075, 6.004], [-2.001, 1.415, 6.004], [-8.005, 5.66, 6.004], [-4.002, 5.66, 6.004], [0.0, 0.0, 6.004], [0.0, 5.66, 6.004], [0.032, 4.263, 7.971], [-4.038, 4.196, 7.996], [-7.989, 9.921, 8.001], [-8.025, 4.224, 8.007], [-1.978, 2.854, 8.007], [-9.983, 8.498, 8.01], [-2.044, 8.446, 8.022], [-6.016, 8.462, 8.019], [0.066, 5.77, 9.88], [-7.97, 11.434, 9.927], [-4.081, 5.562, 10.001], [-8.038, 5.641, 9.992], [-2.072, 6.957, 10.004], [-6.038, 7.008, 10.041], [-1.94, 1.523, 10.07], [-9.964, 7.128, 10.071], [0.125, 4.44, 11.836], [-7.936, 9.971, 11.837], [-8.032, 4.067, 11.89], [-4.128, 3.973, 11.933], [-9.962, 8.662, 12.021], [-6.08, 8.411, 12.037], [-1.864, 3.055, 12.084], [-2.159, 8.127, 12.134], [-2.673, 7.014, 14.178], [-6.277, 7.689, 14.177], [-9.867, 8.261, 14.247], [0.64, 6.099, 14.312], [-1.421, 3.175, 14.335], [-7.845, 11.036, 14.422], [-8.282, 4.797, 14.497], [-4.75, 4.219, 14.578], [-4.659, 6.419, 15.378], [-8.172, 6.984, 15.359], [-1.296, 5.412, 15.427], [0.263, 1.904, 15.423], [2.205, 4.681, 15.457], [-6.228, 9.678, 15.481], [-2.707, 9.007, 15.514], [-3.281, 2.675, 15.591], [-1.698, 1.204, 16.635], [-1.182, 7.544, 16.699], [-10.139, 6.213, 16.661], [0.305, 4.045, 16.706], [-8.165, 9.018, 16.727], [-6.594, 5.534, 16.695], [-4.637, 8.353, 16.794], [-3.158, 4.78, 16.83], [-8.263, 6.902, 17.934], [-6.259, 9.787, 17.975], [2.22, 4.782, 17.975], [-1.215, 5.487, 17.996], [-4.724, 6.212, 17.97], [0.204, 1.948, 17.956], [-3.253, 2.631, 18.044], [-6.721, 3.394, 18.01], [-8.338, 4.801, 19.22], [-6.34, 7.626, 19.186], [-9.856, 8.318, 19.196], [-1.341, 3.371, 19.244], [-4.836, 4.088, 19.246], [-7.843, 11.156, 19.195], [0.674, 6.203, 19.259], [-2.827, 6.92, 19.247], [-8.233, 6.908, 20.43], [-6.242, 9.713, 20.457], [2.288, 4.784, 20.461], [-1.26, 5.503, 20.491], [-4.754, 6.208, 20.46], [0.267, 1.923, 20.453], [-3.264, 2.682, 20.501], [-6.772, 3.366, 20.475], [-10.165, 6.191, 21.678], [-8.171, 9.026, 21.707], [0.356, 4.099, 21.655], [-3.146, 4.765, 21.738], [-6.675, 5.47, 21.706], [-1.626, 1.266, 21.745], [-1.148, 7.591, 21.752], [-4.676, 8.297, 21.727], [-8.269, 6.889, 22.924], [-6.282, 9.728, 23.011], [2.211, 4.837, 22.97], [-1.206, 5.453, 22.983], [-4.75, 6.075, 22.94], [0.282, 2.118, 22.953], [-3.208, 2.655, 22.978], [-6.74, 3.305, 22.957]]}, "structure_relaxed_in_r2scan": {"lattice_angstrom": [[4.002, 5.66, 0.0], [-12.007, 5.66, 0.0], [-5.338, 2.347, 43.002]], "species": ["As", "As", "As", "As", "As", "As", "As", "As", "Ni", "Ni", "Ni", "Ni", "Ni", "Ni", "Ni", "Ni", "As", "As", "As", "As", "As", "As", "As", "As", "Be", "Be", "Be", "Be", "Te", "Te", "Te", "Te", "Te", "Be", "Te", "Te", "Be", "Be", "Te", "Be", "Te", "Te", "Te", "Be", "Te", "Be", "Be", "Be", "Be", "Be", "Be", "Be", "Te", "Te", "Te", "Te", "Te", "Te", "Te", "Te", "Be", "Be", "Be", "Be", "Te", "Te", "Te", "Te", "Be", "Be", "Be", "Be", "Te", "Te", "Te", "Te", "Be", "Be", "Be", "Be", "Te", "Te", "Te", "Te", "Be", "Be", "Be", "Be", "Te", "Te", "Te", "Te", "Be", "Be", "Be", "Be", "Te", "Te", "Te", "Te", "Be", "Be", "Be", "Be", "Te", "Te", "Te", "Te", "Be", "Be", "Be", "Be", "Te", "Te", "Te", "Te", "Be", "Be", "Be", "Be", "Be", "Be", "Be", "Be", "Te", "Te", "Te", "Te", "Te", "Te", "Te", "Te", "Be", "Be", "Be", "Be", "As", "As", "As", "As", "As", "As", "As", "As", "Ni", "Ni", "Ni", "Ni", "Ni", "Ni", "Ni", "Ni", "As", "As", "As", "As", "As", "As", "As", "As", "Ni", "Ni", "Ni", "Ni", "Ni", "Ni", "Ni", "Ni", "As", "As", "As", "As", "As", "As", "As", "As", "Ni", "Ni", "Ni", "Ni", "Ni", "Ni", "Ni", "Ni", "As", "As", "As", "As", "As", "As", "As", "As", "Ni", "Ni", "Ni", "Ni", "Ni", "Ni", "Ni", "Ni"], "cartesian_positions_angstrom": [[-2.992, 2.457, -18.945], [-2.423, 8.969, -18.913], [-0.951, 5.204, -18.872], [2.488, 4.497, -18.785], [-5.956, 9.549, -18.754], [-4.388, 6.085, -18.757], [0.442, 1.663, -18.698], [-7.975, 6.694, -18.67], [-9.929, 5.917, -17.468], [-6.278, 5.301, -17.483], [2.477, 6.58, -17.462], [0.446, 3.762, -17.543], [-7.876, 8.852, -17.461], [-2.824, 4.691, -17.51], [-4.134, 8.299, -17.468], [-3.805, 2.249, -16.799], [-2.14, 7.02, -16.709], [-6.118, 7.503, -16.55], [-9.864, 8.067, -16.503], [-1.529, 2.995, -16.297], [-7.902, 10.904, -16.295], [0.697, 5.65, -16.258], [-8.221, 4.702, -16.267], [-4.615, 4.335, -16.053], [-8.084, 5.549, -14.089], [-7.972, 11.429, -14.034], [-4.143, 5.407, -14.062], [0.154, 5.833, -14.017], [-2.111, 6.817, -13.97], [-6.062, 6.914, -13.881], [-9.955, 7.099, -13.868], [-1.887, 1.529, -13.708], [-7.969, 9.936, -12.048], [-2.056, 8.409, -12.037], [-8.033, 4.176, -12.053], [0.068, 4.315, -12.023], [-6.034, 8.478, -11.989], [-9.968, 8.564, -11.944], [-4.062, 4.146, -11.978], [-1.945, 2.942, -11.833], [-6.022, 7.05, -10.007], [-2.029, 7.027, -10.02], [-9.984, 7.083, -9.998], [-8.015, 5.625, -10.04], [-1.968, 1.442, -9.929], [-7.984, 11.335, -10.02], [0.032, 5.693, -10.011], [-4.042, 5.616, -10.016], [-2.015, 8.471, -8.018], [-6.011, 8.48, -8.007], [-9.997, 8.496, -7.997], [-1.99, 2.85, -7.964], [-8.01, 4.234, -8.018], [-7.995, 9.91, -8.014], [0.012, 4.26, -8.007], [-4.015, 4.232, -7.998], [-6.004, 7.075, -6.004], [-2.001, 7.075, -6.004], [-10.006, 7.075, -6.004], [-2.001, 1.415, -6.004], [-8.005, 5.66, -6.004], [-4.002, 5.66, -6.004], [0.0, 0.0, -6.004], [0.0, 5.66, -6.004], [-8.005, 4.245, -4.002], [-4.002, 4.245, -4.002], [-8.005, 9.905, -4.002], [0.0, 4.245, -4.002], [-6.004, 8.49, -4.002], [-6.004, 2.83, -4.002], [2.001, 2.83, -4.002], [-2.001, 2.83, -4.002], [-6.004, 7.075, -2.001], [-2.001, 7.075, -2.001], [-10.006, 7.075, -2.001], [-2.001, 1.415, -2.001], [-8.005, 5.66, -2.001], [-4.002, 5.66, -2.001], [0.0, 0.0, -2.001], [0.0, 5.66, -2.001], [-8.005, 4.245, 0.0], [-4.002, 4.245, 0.0], [-8.005, 9.905, 0.0], [0.0, 4.245, 0.0], [-6.004, 8.49, 0.0], [-6.004, 2.83, 0.0], [2.001, 2.83, 0.0], [-2.001, 2.83, 0.0], [-6.004, 7.075, 2.001], [-2.001, 7.075, 2.001], [-10.006, 7.075, 2.001], [-2.001, 1.415, 2.001], [-8.005, 5.66, 2.001], [-4.002, 5.66, 2.001], [0.0, 0.0, 2.001], [0.0, 5.66, 2.001], [-8.005, 4.245, 4.002], [-4.002, 4.245, 4.002], [-8.005, 9.905, 4.002], [0.0, 4.245, 4.002], [-6.004, 8.49, 4.002], [-6.004, 2.83, 4.002], [2.001, 2.83, 4.002], [-2.001, 2.83, 4.002], [-6.004, 7.075, 6.004], [-2.001, 7.075, 6.004], [-10.006, 7.075, 6.004], [-2.001, 1.415, 6.004], [-8.005, 5.66, 6.004], [-4.002, 5.66, 6.004], [0.0, 0.0, 6.004], [0.0, 5.66, 6.004], [0.03, 4.259, 7.96], [-4.034, 4.195, 7.994], [-7.989, 9.917, 7.994], [-8.025, 4.221, 8.0], [-1.976, 2.852, 8.014], [-9.985, 8.497, 8.018], [-2.043, 8.448, 8.027], [-6.019, 8.462, 8.028], [0.068, 5.75, 9.875], [-7.975, 11.423, 9.925], [-4.08, 5.568, 10.0], [-8.04, 5.641, 9.983], [-2.068, 6.949, 9.987], [-6.037, 7.005, 10.033], [-1.948, 1.503, 10.042], [-9.969, 7.11, 10.054], [0.115, 4.414, 11.81], [-7.945, 9.945, 11.82], [-8.034, 4.061, 11.875], [-4.125, 3.974, 11.921], [-9.972, 8.66, 12.01], [-6.081, 8.418, 12.039], [-1.854, 3.066, 12.053], [-2.162, 8.135, 12.115], [-2.678, 7.021, 14.186], [-6.276, 7.688, 14.21], [-9.882, 8.27, 14.269], [0.651, 6.181, 14.372], [-1.455, 3.187, 14.335], [-7.85, 11.062, 14.414], [-8.289, 4.824, 14.496], [-4.761, 4.233, 14.581], [-4.666, 6.416, 15.391], [-8.201, 7.0, 15.359], [-1.324, 5.44, 15.421], [0.223, 1.93, 15.416], [2.203, 4.689, 15.455], [-6.24, 9.687, 15.464], [-2.722, 9.022, 15.479], [-3.308, 2.693, 15.599], [-1.726, 1.196, 16.629], [-1.192, 7.54, 16.701], [-10.165, 6.212, 16.652], [0.281, 4.045, 16.66], [-8.182, 9.031, 16.698], [-6.612, 5.535, 16.708], [-4.65, 8.36, 16.774], [-3.176, 4.776, 16.824], [-8.267, 6.902, 17.928], [-6.249, 9.778, 17.978], [2.223, 4.803, 17.971], [-1.202, 5.492, 17.984], [-4.711, 6.211, 17.966], [0.224, 1.935, 17.944], [-3.211, 2.617, 18.036], [-6.693, 3.378, 17.988], [-8.308, 4.797, 19.212], [-6.316, 7.63, 19.201], [-9.834, 8.33, 19.193], [-1.317, 3.384, 19.245], [-4.809, 4.09, 19.241], [-7.811, 11.163, 19.221], [0.695, 6.206, 19.271], [-2.809, 6.929, 19.257], [-8.229, 6.898, 20.437], [-6.2, 9.721, 20.497], [2.31, 4.778, 20.471], [-1.256, 5.523, 20.497], [-4.744, 6.179, 20.465], [0.293, 1.949, 20.461], [-3.255, 2.676, 20.509], [-6.762, 3.369, 20.472], [-10.162, 6.195, 21.692], [-8.166, 9.025, 21.71], [0.359, 4.104, 21.662], [-3.148, 4.76, 21.721], [-6.67, 5.461, 21.708], [-1.621, 1.264, 21.732], [-1.147, 7.593, 21.768], [-4.666, 8.272, 21.739], [-8.248, 6.906, 22.928], [-6.292, 9.736, 23.056], [2.242, 4.89, 22.991], [-1.211, 5.473, 22.998], [-4.742, 6.08, 22.95], [0.261, 2.118, 22.977], [-3.204, 2.688, 23.011], [-6.731, 3.316, 22.98]]}}], "notes_on_the_results": {"notes": ["the search could add or remove atoms at the chemical potentials given, as if from a reservoir, and the interface energy includes what that gained; had the two crystals been their only source, with pure elements left over, the same cells would give 1.26 J/m², or less if those elements reacted in turn"]}, "run_times": ["structure search with the learned potential PET-MAD, 2 runs (144 to 200 atoms): 891 to 895 s each on 16 vCPUs (AMD EPYC).", "r²SCAN relaxation in our DFT code, 2 runs (144 to 200 atoms): 195 to 282 s each on 16 vCPUs (AMD EPYC).", "r²SCAN single point in our DFT code (144 atoms): 973 s on 16 vCPUs (AMD EPYC).", "r²SCAN single point in our DFT code (200 atoms): 178 s on 60 vCPUs (Intel Xeon)."]}